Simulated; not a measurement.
{"formula": "Ba2RuRhGa6", "space_group": "Immm", "property": "electric field gradients and quadrupole couplings", "method": {"name": "r²SCAN", "program": "dft", "known_error": "In our tests on 74 crystals, 83 quadrupole couplings of various elements lay typically 10% from the measured ones, and within 25% four times in five, though small ones can be far off."}, "notes": ["The gradients are for atoms at rest. Vzz is the tensor's principal value of largest size. A coupling is the size of eQVzz/h, for the isotope's tabulated quadrupole moment Q (Stone, IAEA, INDC(NDS)-0833, 2021). A site's number counts its element's sites in the structure's order."], "caution": "Some of these results are doubtful; see the notes after them.", "structure": {"cell": {"a": 6.834, "b": 6.838, "c": 9.604}, "sites": [["Ba", "4i", 0, 0, 0.2836], ["Ru", "2b", 0, 0.5, 0.5], ["Rh", "2d", 0.5, 0, 0.5], ["Ga", "4j", 0.5, 0, 0.2498], ["Ga", "8n", 0.2146, 0.214, 0]], "relaxed_in": "r²SCAN", "starting_structure": "a calculated one from the Alexandria database"}, "values": {"sites": {"Ba": {"Vzz_1e21_V_per_m2": 2.25, "asymmetry": 0.88, "isotope": "137Ba", "quadrupole_coupling_size_MHz": 12.8, "highest_NQR_line_MHz": 7.21}, "Ru": {"Vzz_1e21_V_per_m2": -4.77, "asymmetry": 0.77, "isotope": "101Ru", "quadrupole_coupling_size_MHz": 53.1, "highest_NQR_line_MHz": 14.6}, "Rh": {"Vzz_1e21_V_per_m2": -4.26, "asymmetry": 0.27}, "Ga1": {"Vzz_1e21_V_per_m2": -19.5, "asymmetry": 0.04, "Vzz_axis": "along c (along its bonds to Rh and Ru)", "isotope": "69Ga", "quadrupole_coupling_size_MHz": 80.6, "highest_NQR_line_MHz": 40.3}, "Ga2": {"Vzz_1e21_V_per_m2": -16.9, "asymmetry": 0.41, "Vzz_axis": "along its bonds to Rh and Ru", "isotope": "69Ga", "quadrupole_coupling_size_MHz": 70.1, "highest_NQR_line_MHz": 36.0}}}, "ground_state": {"method": "r²SCAN", "program": "dft", "energy_above_hull_meV_per_atom": 35, "magnetic_order": "none"}, "notes_on_the_results": {"notes": ["By Löwdin's projections, Ga1's p orbital along the axis of Vzz holds 0.82 electrons, and the two across it 0.53 each on average; Ga2's p orbital along the axis of Vzz holds 0.81 electrons, and the two across it 0.56 each on average. These counts move charge from anions to cations, so they compare only between sites with like neighbours, and to about 0.03 electron. In our tests such counts followed large changes of a gradient, but not always those of about 10%.", "At Ba, Ru and Rh, a coarser mesh of k-points may change the gradient by up to a quarter, or by 0.04 × 10²¹ V/m² where it is small.", "Where the asymmetry is near 1, Vzz's sign and axis say little."]}, "run_times": {"this_property": ["r²SCAN single point with electric field gradients, 2 runs (10 atoms): 19 s (10×10×10 k-mesh) and 29 s (12×12×12 k-mesh) on 16 vCPUs (AMD EPYC).", "r²SCAN single point (10 atoms, 384 k-points): 44 s on 4 vCPUs (AMD EPYC).", "Together these used 16 vCPU-minutes."]}}